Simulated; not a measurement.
{"formula": "SrCrF6", "space_group": "R-3", "property": "band gap and magnetic moments under pressure", "method": {"name": "r²SCAN+U (U = 1 eV on Cr), from cells of slightly less and more volume with the shape and atoms relaxed, at 0 K", "program": "dft", "known_error": "In our tests of r²SCAN on nine mostly stiff crystals without moments, the gap's dE/d ln V was on average 1.0 eV from the measured one and its dE/dP 7 meV per GPa, though a soft crystal's error per GPa can be many times that, and those tests say nothing of a magnet's slopes."}, "notes": ["The remaining notes are on the crystal's structure and ground state.", "In our tests on five chlorides and bromides, the gap in r²SCAN with a U was up to 1.5 eV too narrow. We have tested no fluoride, whose gap may be several eV too narrow.", "r²SCAN+U can choose the wrong magnetic order, or give one to a crystal that really has none."], "caution": "Some of these results are doubtful; see the notes after them.", "values": {"gap_slope_with_pressure_meV_per_GPa": -47.0, "gap_slope_with_log_volume_eV": 0.59, "least_direct_gap_slope_with_log_volume_eV": 0.3, "log_moment_slope_with_log_volume": 0.01, "hydrostatic_bulk_modulus_GPa": 12.6}, "structure": {"cell": {"a": 5.291, "c": 14.748}, "sites": [["Sr", "3a", 0, 0, 0], ["Cr", "3b", 0, 0, 0.5], ["F", "18f", -0.0228, 0.2683, 0.5722]], "relaxed_in": "r²SCAN+U (U = 1 eV on Cr)", "starting_structure": "a guess, made by putting other elements into another crystal's structure, and relaxing or resizing it with learned potentials"}, "ground_state": {"method": "r²SCAN+U", "program": "dft", "energy_above_hull_meV_per_atom": 31, "band_gap_eV": 1.12, "magnetic_order": "ferromagnetic", "kind_of_order_is_decided_in_this_method": false}, "notes_on_the_results": {"notes": ["With 2% less and more volume (steps of 0.02 in ln V), and the shape and atoms relaxed, in the same magnetic order, the pressure changes by +0.29 and −0.21 GPa, which is a bulk modulus of 12.6 GPa. Each 1% of volume changes a by 0.45% and c by 0.10%.", "The r²SCAN+U gap changes by −12 meV when squeezed and by +11 meV when stretched, so dE/d ln V is 0.59 eV and dE/dP is −47.0 meV per GPa.", "The least direct gap changes by −6 meV when squeezed and by +6 meV when stretched, so its dE/d ln V is 0.30 eV and its dE/dP is −24.0 meV per GPa.", "The integral of the spin density's size, which is 0.27 μB per atom, changes by −0.02% when squeezed and by +0.02% when stretched, so d ln m/d ln V is 0.01. The net moment doesn't change.", "A slope of under 1 eV in the volume is within the method's error, so even its sign is unsure.", "The remaining notes are on the crystal's structure and ground state.", "The crystal lies 31 meV per atom above another structure of this formula, one from the Materials Project in space group C2/m.", "The magnetic order is undecided, since the lowest states are too close to rank with confidence.", "The gap depends on the order: in r²SCAN+U and on the same k-points, another state, with opposed spins and no net moment, has a gap that is 0.09 eV wider."]}, "run_times": {"this_property": ["r²SCAN+U relaxation in a fixed cell, 7 runs (8 atoms, 7×7×7 k-mesh, spin-polarised): from 7 s (1 step) to 20 s (4 steps) on 16 vCPUs (Intel Xeon), summing to 95 s.", "r²SCAN+U single point with band energies, 3 runs (8 atoms, 7×7×7 k-mesh, bands at 52 k-points, spin-polarised): 8 to 9 s each on 16 vCPUs (Intel Xeon), summing to 25 s.", "Together these used 32 vCPU-minutes."]}}